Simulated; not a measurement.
{"series": "the passivants of one O vacancy (at O107, a vacancy of O) in a stack of Al₂O₃ on Si(001), by the passivant", "what_changes": "the passivant", "about": "These values are gathered from the members' own records, and the series may have further members that aren't given here. A pair of members is compared in the methods that have both. The methods disagree on it if two put it in opposite orders, each by more than any stated margin, and it's otherwise too close to tell if one is within that margin. Signs are counted likewise. A percentage is null where the mean size is within the margin. Agreement between methods doesn't show that they're right.", "quantities": [{"quantity": "the binding energy against the free atoms or radicals, in eV, with the Fermi level at mid-gap in Si", "methods_and_checks": ["Plane-wave PAW DFT, with waves that fade out about a cutoff of 510 eV and end at 561, the one k-point (¼, ¼, ¼) and 0.01 eV of Gaussian smearing. The meta-GGA r²SCAN and the screened hybrid HSE06 each relaxed all the atoms, at a fixed lattice. The learned potential PET-MAD proposed the forms. Each defect is in its lowest held charge, and a group such as OH is whole unless a note says otherwise. A layer's band edges are calculated apart, in the same functional on a k-mesh, and lined up by the potential at its inner atoms. They are the bulk material's, and lack a thin layer's confinement, though a monolayer's are those of the lone sheet. A crystal's have r²SCAN's shift from spin–orbit coupling, which nothing else has, and a glass's lie in the tails of its bands. Against 10 measured activation energies of H₂'s reaction with dangling bonds and of the H's loss, with zero-point terms, HSE06 was 0.35 eV off on average (16% of their size). That missed our marks, but beat predicting no change between like cases. The others' mean misses were: HISS 0.36 eV (17%), r²SCAN 0.39 eV (18%). At the Si and Ge of a channel, its barriers counted from H₂ in the gas were on average 0.33 eV too low (21%), and its energies to free an H atom 0.48 eV too high (18%). Some of the measured barriers count from H₂ dissolved in the oxide, which could move that first error by 0.1 eV (6%) either way. Those are all in Si, SiGe, SiC or SiO₂, and no other material's, passivant's or step's energy was checked. r²SCAN's anharmonic X–H stretches were on average 2.6% from 12 measured ones, some of them on free surfaces. That failed our check, as it did no better between like cases than predicting no change. Against 10 measured levels of dangling bonds at Si and SiC under SiO₂, HSE06 was 0.58 eV off on average (28% of the gap). That failed our check, as it did no better between like cases than predicting no change. On Si its +1/0 levels were on average 0.31 eV too low (28%), and its 0/−1 levels 0.13 eV too high (12%). On SiC those of a C adatom over a second-layer C, which may not be the measured centre, were 2.01 eV too high (62%). Against 46 measured levels of main-group defects in bulk crystals, placed in the middle of such stacks' channels, HSE06 gave a value for 43, and was 0.13 eV off on average (7% of the gap). That missed our marks, but beat predicting no change between like cases. Against 24 measured levels of transition metals placed likewise, HSE06 was 0.18 eV off on average (13% of the gap). That passed our check. Against 9 measured levels in insulators, which are less surely assigned, HSE06 gave a value for 7, and was 0.54 eV off on average (8% of the insulator's calculated gap), mostly too low. That missed our marks, but beat predicting no change between like cases. Against 36 measured valence offsets at insulators, HSE06 was 0.73 eV off on average (36% of their size), mostly too low. That missed our marks, but beat predicting no change between like cases. HSE06's isotropic hyperfine couplings were a median of 22% from 9 measured ones. That missed our marks, but beat predicting no change between like cases. For Al₂O₃ on Si(001), the HSE06 barrier for holes from Si into amorphous Al₂O₃, as a mean over its interfaces, is 0.44 eV (14%) under the median of 4 laboratories' measurements, which span 0.8 eV. For Al₂O₃ on Si(001), the HSE06 barrier for electrons from the valence edge of Si into amorphous Al₂O₃, as a mean over its interfaces, is 0.74 eV (22%) under the median of 2 laboratories' measurements. On Al₂O₃ on Si(001): The disorder of so small a cell leaves a built-in field of about 0.7 V/nm in the film, in HSE06, which shifts its levels with depth."], "members": [{"member": "2 F", "HSE06": 9.38, "HISS": 9.69, "r²SCAN": 9.9}, {"member": "2 H", "note": "In HSE06's charge +2 the passivant has left the vacancy's neighbours, and bonds only to O213 and O245. That charge's energies and levels are those of the open vacancy with the passivant beside it. With the passivant: In HSE06's charge +2 the stack has rebonded well beyond the defect, and an atom over 5 Å away has moved by over 1 Å. Its energy and levels include that rearrangement.", "HSE06": 4.83, "HISS": 4.99, "r²SCAN": 5.05}, {"member": "Cl", "note": "At mid-gap HSE06 has the charge 0 when bare, and +1 with the passivant.", "HSE06": 1.52, "HISS": 1.67, "r²SCAN": 1.78}, {"member": "F", "note": "At mid-gap HSE06 has the charge 0 when bare, and +1 with the passivant.", "HSE06": 4.11, "HISS": 4.29, "r²SCAN": 4.45}, {"member": "H", "note": "At mid-gap HSE06 has the charge 0 when bare, and +1 with the passivant. In HSE06's charge +1 the passivant has left the vacancy's neighbours, and bonds only to O225. That charge's energies and levels are those of the open vacancy with the passivant beside it.", "HSE06": 2.61, "HISS": 2.72, "r²SCAN": 2.51}, {"member": "N", "note": "At mid-gap HSE06 has the charge 0 when bare, and −1 with the passivant. With the passivant: In HSE06's charge 0 the unpaired carrier is diffuse, with 33% of its spin near the defect and at most 6% on any atom, and the level 0/−1 lies near or past a band edge. So that may be a shallow state which this small cell confines, and whose depth it can't give.", "HSE06": 6.28, "HISS": 6.26, "r²SCAN": 6.55}, {"member": "NH", "note": "In HSE06's charge −1 the group has come apart, as H257 has left it. In HSE06's charge −2 the group has come apart, as H257 has left it. With the passivant: In HSE06's charge −1 and −2 the defect's rebonding has left Si98 short of a bond, about 4 Å away and 0.5 Å into the Si from interface 1, the upper (001) face of Si under Al₂O₃. In charge −1 an unpaired electron is centred there. A carrier on such an atom counts as staying at the defect, but the place given and the model of the images don't follow it there. ", "HSE06": 5.33, "HISS": 5.46, "r²SCAN": 5.53}], "agreement": {"margin": 0.05, "all methods": {"on_each_member's_sign": {"agree": 7, "disagree": 0}, "on_each_pair's_order": {"agree": 21, "disagree": 0}}, "HISS against HSE06": {"on_each_member's_sign": {"agree": 7, "disagree": 0}, "on_each_pair's_order": {"agree": 21, "disagree": 0}, "mean_difference": 0.146, "mean_absolute_difference_as_percent_of_the_mean_size": 3.1, "mean_absolute_difference_in_changes_between_members_as_percent_of_their_mean_size": 3.6}, "r²SCAN against HSE06": {"on_each_member's_sign": {"agree": 7, "disagree": 0}, "on_each_pair's_order": {"agree": 21, "disagree": 0}, "mean_difference": 0.244, "mean_absolute_difference_as_percent_of_the_mean_size": 5.6, "mean_absolute_difference_in_changes_between_members_as_percent_of_their_mean_size": 6.8}}}, {"quantity": "the energy that passivation takes up, in eV, with atoms exchanged with their elements and the Fermi level at mid-gap in Si", "methods_and_checks": ["Plane-wave PAW DFT, with waves that fade out about a cutoff of 510 eV and end at 561, the one k-point (¼, ¼, ¼) and 0.01 eV of Gaussian smearing. The meta-GGA r²SCAN and the screened hybrid HSE06 each relaxed all the atoms, at a fixed lattice. The learned potential PET-MAD proposed the forms. Each defect is in its lowest held charge, and a group such as OH is whole unless a note says otherwise. A layer's band edges are calculated apart, in the same functional on a k-mesh, and lined up by the potential at its inner atoms. They are the bulk material's, and lack a thin layer's confinement, though a monolayer's are those of the lone sheet. A crystal's have r²SCAN's shift from spin–orbit coupling, which nothing else has, and a glass's lie in the tails of its bands. Against 10 measured activation energies of H₂'s reaction with dangling bonds and of the H's loss, with zero-point terms, HSE06 was 0.35 eV off on average (16% of their size). That missed our marks, but beat predicting no change between like cases. The others' mean misses were: HISS 0.36 eV (17%), r²SCAN 0.39 eV (18%). At the Si and Ge of a channel, its barriers counted from H₂ in the gas were on average 0.33 eV too low (21%), and its energies to free an H atom 0.48 eV too high (18%). Some of the measured barriers count from H₂ dissolved in the oxide, which could move that first error by 0.1 eV (6%) either way. Those are all in Si, SiGe, SiC or SiO₂, and no other material's, passivant's or step's energy was checked. r²SCAN's anharmonic X–H stretches were on average 2.6% from 12 measured ones, some of them on free surfaces. That failed our check, as it did no better between like cases than predicting no change. Against 10 measured levels of dangling bonds at Si and SiC under SiO₂, HSE06 was 0.58 eV off on average (28% of the gap). That failed our check, as it did no better between like cases than predicting no change. On Si its +1/0 levels were on average 0.31 eV too low (28%), and its 0/−1 levels 0.13 eV too high (12%). On SiC those of a C adatom over a second-layer C, which may not be the measured centre, were 2.01 eV too high (62%). Against 46 measured levels of main-group defects in bulk crystals, placed in the middle of such stacks' channels, HSE06 gave a value for 43, and was 0.13 eV off on average (7% of the gap). That missed our marks, but beat predicting no change between like cases. Against 24 measured levels of transition metals placed likewise, HSE06 was 0.18 eV off on average (13% of the gap). That passed our check. Against 9 measured levels in insulators, which are less surely assigned, HSE06 gave a value for 7, and was 0.54 eV off on average (8% of the insulator's calculated gap), mostly too low. That missed our marks, but beat predicting no change between like cases. Against 36 measured valence offsets at insulators, HSE06 was 0.73 eV off on average (36% of their size), mostly too low. That missed our marks, but beat predicting no change between like cases. HSE06's isotropic hyperfine couplings were a median of 22% from 9 measured ones. That missed our marks, but beat predicting no change between like cases. For Al₂O₃ on Si(001), the HSE06 barrier for holes from Si into amorphous Al₂O₃, as a mean over its interfaces, is 0.44 eV (14%) under the median of 4 laboratories' measurements, which span 0.8 eV. For Al₂O₃ on Si(001), the HSE06 barrier for electrons from the valence edge of Si into amorphous Al₂O₃, as a mean over its interfaces, is 0.74 eV (22%) under the median of 2 laboratories' measurements. On Al₂O₃ on Si(001): The disorder of so small a cell leaves a built-in field of about 0.7 V/nm in the film, in HSE06, which shifts its levels with depth."], "members": [{"member": "2 F", "HSE06": -7.83, "HISS": -8.39, "r²SCAN": -8.19}, {"member": "2 H", "note": "In HSE06's charge +2 the passivant has left the vacancy's neighbours, and bonds only to O213 and O245. That charge's energies and levels are those of the open vacancy with the passivant beside it. With the passivant: In HSE06's charge +2 the stack has rebonded well beyond the defect, and an atom over 5 Å away has moved by over 1 Å. Its energy and levels include that rearrangement.", "HSE06": -0.3, "HISS": -0.46, "r²SCAN": -0.38}, {"member": "2 N in place of 2 O beside it", "note": "With the passivant: In HSE06's charge 0, −1 and −2 a neighbouring N has moved into the vacant site and left its own, which makes another defect. So a level between such a charge and another joins two different defects. With the passivant: In HSE06 these atoms have left their sites in the clean stack, by up to 2.3 Å: in charge 0, −1 and −2, N256, Al127 and Al199. The energies and levels of such a charge include that rearrangement. With the passivant: In HSE06's charge +2 and +1 the defect's rebonding has left Si93 short of a bond, about 4 Å away and 1.9 Å into the Si from interface 1, the upper (001) face of Si under Al₂O₃. In charge +1 an unpaired electron is centred there. A carrier on such an atom counts as staying at the defect, but the place given and the model of the images don't follow it there. ", "HSE06": 6.09, "HISS": 6.27, "r²SCAN": 6.08}, {"member": "Cl", "note": "At mid-gap HSE06 has the charge 0 when bare, and +1 with the passivant.", "HSE06": -0.22, "HISS": -0.46, "r²SCAN": -0.49}, {"member": "F", "note": "At mid-gap HSE06 has the charge 0 when bare, and +1 with the passivant.", "HSE06": -3.33, "HISS": -3.64, "r²SCAN": -3.59}, {"member": "H", "note": "At mid-gap HSE06 has the charge 0 when bare, and +1 with the passivant. In HSE06's charge +1 the passivant has left the vacancy's neighbours, and bonds only to O225. That charge's energies and levels are those of the open vacancy with the passivant beside it.", "HSE06": -0.35, "HISS": -0.46, "r²SCAN": -0.17}, {"member": "N", "note": "At mid-gap HSE06 has the charge 0 when bare, and −1 with the passivant. With the passivant: In HSE06's charge 0 the unpaired carrier is diffuse, with 33% of its spin near the defect and at most 6% on any atom, and the level 0/−1 lies near or past a band edge. So that may be a shallow state which this small cell confines, and whose depth it can't give.", "HSE06": -1.38, "HISS": -1.57, "r²SCAN": -1.76}, {"member": "NH", "note": "In HSE06's charge −1 the group has come apart, as H257 has left it. In HSE06's charge −2 the group has come apart, as H257 has left it. With the passivant: In HSE06's charge −1 and −2 the defect's rebonding has left Si98 short of a bond, about 4 Å away and 0.5 Å into the Si from interface 1, the upper (001) face of Si under Al₂O₃. In charge −1 an unpaired electron is centred there. A carrier on such an atom counts as staying at the defect, but the place given and the model of the images don't follow it there. ", "HSE06": -1.86, "HISS": -2.16, "r²SCAN": -2.07}], "agreement": {"margin": 0.05, "all methods": {"on_each_member's_sign": {"agree": 8, "disagree": 0}, "on_each_pair's_order": {"agree": 25, "disagree": 2, "too_close_to_tell": 1}}, "HISS against HSE06": {"on_each_member's_sign": {"agree": 8, "disagree": 0}, "on_each_pair's_order": {"agree": 25, "disagree": 0, "too_close_to_tell": 3}, "mean_difference": -0.211, "mean_absolute_difference_as_percent_of_the_mean_size": 9.6, "mean_absolute_difference_in_changes_between_members_as_percent_of_their_mean_size": 5.6}, "r²SCAN against HSE06": {"on_each_member's_sign": {"agree": 8, "disagree": 0}, "on_each_pair's_order": {"agree": 25, "disagree": 2, "too_close_to_tell": 1}, "mean_difference": -0.174, "mean_absolute_difference_as_percent_of_the_mean_size": 8.2, "mean_absolute_difference_in_changes_between_members_as_percent_of_their_mean_size": 5.3}}}, {"quantity": "the level +2/0 with the passivant, in eV over the valence edge of Si", "methods_and_checks": ["Plane-wave PAW DFT, with waves that fade out about a cutoff of 510 eV and end at 561, the one k-point (¼, ¼, ¼) and 0.01 eV of Gaussian smearing. The meta-GGA r²SCAN and the screened hybrid HSE06 each relaxed all the atoms, at a fixed lattice. The learned potential PET-MAD proposed the forms. Each defect is in its lowest held charge, and a group such as OH is whole unless a note says otherwise. A layer's band edges are calculated apart, in the same functional on a k-mesh, and lined up by the potential at its inner atoms. They are the bulk material's, and lack a thin layer's confinement, though a monolayer's are those of the lone sheet. A crystal's have r²SCAN's shift from spin–orbit coupling, which nothing else has, and a glass's lie in the tails of its bands. Against 10 measured activation energies of H₂'s reaction with dangling bonds and of the H's loss, with zero-point terms, HSE06 was 0.35 eV off on average (16% of their size). That missed our marks, but beat predicting no change between like cases. The others' mean misses were: HISS 0.36 eV (17%), r²SCAN 0.39 eV (18%). At the Si and Ge of a channel, its barriers counted from H₂ in the gas were on average 0.33 eV too low (21%), and its energies to free an H atom 0.48 eV too high (18%). Some of the measured barriers count from H₂ dissolved in the oxide, which could move that first error by 0.1 eV (6%) either way. Those are all in Si, SiGe, SiC or SiO₂, and no other material's, passivant's or step's energy was checked. r²SCAN's anharmonic X–H stretches were on average 2.6% from 12 measured ones, some of them on free surfaces. That failed our check, as it did no better between like cases than predicting no change. Against 10 measured levels of dangling bonds at Si and SiC under SiO₂, HSE06 was 0.58 eV off on average (28% of the gap). That failed our check, as it did no better between like cases than predicting no change. On Si its +1/0 levels were on average 0.31 eV too low (28%), and its 0/−1 levels 0.13 eV too high (12%). On SiC those of a C adatom over a second-layer C, which may not be the measured centre, were 2.01 eV too high (62%). Against 46 measured levels of main-group defects in bulk crystals, placed in the middle of such stacks' channels, HSE06 gave a value for 43, and was 0.13 eV off on average (7% of the gap). That missed our marks, but beat predicting no change between like cases. Against 24 measured levels of transition metals placed likewise, HSE06 was 0.18 eV off on average (13% of the gap). That passed our check. Against 9 measured levels in insulators, which are less surely assigned, HSE06 gave a value for 7, and was 0.54 eV off on average (8% of the insulator's calculated gap), mostly too low. That missed our marks, but beat predicting no change between like cases. Against 36 measured valence offsets at insulators, HSE06 was 0.73 eV off on average (36% of their size), mostly too low. That missed our marks, but beat predicting no change between like cases. HSE06's isotropic hyperfine couplings were a median of 22% from 9 measured ones. That missed our marks, but beat predicting no change between like cases. For Al₂O₃ on Si(001), the HSE06 barrier for holes from Si into amorphous Al₂O₃, as a mean over its interfaces, is 0.44 eV (14%) under the median of 4 laboratories' measurements, which span 0.8 eV. For Al₂O₃ on Si(001), the HSE06 barrier for electrons from the valence edge of Si into amorphous Al₂O₃, as a mean over its interfaces, is 0.74 eV (22%) under the median of 2 laboratories' measurements. On Al₂O₃ on Si(001): The disorder of so small a cell leaves a built-in field of about 0.7 V/nm in the film, in HSE06, which shifts its levels with depth."], "members": [{"member": "2 H", "note": "In HSE06's charge +2 the passivant has left the vacancy's neighbours, and bonds only to O213 and O245. That charge's energies and levels are those of the open vacancy with the passivant beside it. With the passivant: In HSE06's charge +2 the stack has rebonded well beyond the defect, and an atom over 5 Å away has moved by over 1 Å. Its energy and levels include that rearrangement."}, {"member": "2 N in place of 2 O beside it", "note": "With the passivant: In HSE06's charge 0, −1 and −2 a neighbouring N has moved into the vacant site and left its own, which makes another defect. So a level between such a charge and another joins two different defects. With the passivant: In HSE06 these atoms have left their sites in the clean stack, by up to 2.3 Å: in charge 0, −1 and −2, N256, Al127 and Al199. The energies and levels of such a charge include that rearrangement. With the passivant: In HSE06's charge +2 and +1 the defect's rebonding has left Si93 short of a bond, about 4 Å away and 1.9 Å into the Si from interface 1, the upper (001) face of Si under Al₂O₃. In charge +1 an unpaired electron is centred there. A carrier on such an atom counts as staying at the defect, but the place given and the model of the images don't follow it there. ", "HSE06": -0.94, "HISS": -0.9, "TASK": -1.31, "r²SCAN": -1.03}]}, {"quantity": "the level +1/0 with the passivant, in eV over the valence edge of Si", "methods_and_checks": ["Plane-wave PAW DFT, with waves that fade out about a cutoff of 510 eV and end at 561, the one k-point (¼, ¼, ¼) and 0.01 eV of Gaussian smearing. The meta-GGA r²SCAN and the screened hybrid HSE06 each relaxed all the atoms, at a fixed lattice. The learned potential PET-MAD proposed the forms. Each defect is in its lowest held charge, and a group such as OH is whole unless a note says otherwise. A layer's band edges are calculated apart, in the same functional on a k-mesh, and lined up by the potential at its inner atoms. They are the bulk material's, and lack a thin layer's confinement, though a monolayer's are those of the lone sheet. A crystal's have r²SCAN's shift from spin–orbit coupling, which nothing else has, and a glass's lie in the tails of its bands. Against 10 measured activation energies of H₂'s reaction with dangling bonds and of the H's loss, with zero-point terms, HSE06 was 0.35 eV off on average (16% of their size). That missed our marks, but beat predicting no change between like cases. The others' mean misses were: HISS 0.36 eV (17%), r²SCAN 0.39 eV (18%). At the Si and Ge of a channel, its barriers counted from H₂ in the gas were on average 0.33 eV too low (21%), and its energies to free an H atom 0.48 eV too high (18%). Some of the measured barriers count from H₂ dissolved in the oxide, which could move that first error by 0.1 eV (6%) either way. Those are all in Si, SiGe, SiC or SiO₂, and no other material's, passivant's or step's energy was checked. r²SCAN's anharmonic X–H stretches were on average 2.6% from 12 measured ones, some of them on free surfaces. That failed our check, as it did no better between like cases than predicting no change. Against 10 measured levels of dangling bonds at Si and SiC under SiO₂, HSE06 was 0.58 eV off on average (28% of the gap). That failed our check, as it did no better between like cases than predicting no change. On Si its +1/0 levels were on average 0.31 eV too low (28%), and its 0/−1 levels 0.13 eV too high (12%). On SiC those of a C adatom over a second-layer C, which may not be the measured centre, were 2.01 eV too high (62%). Against 46 measured levels of main-group defects in bulk crystals, placed in the middle of such stacks' channels, HSE06 gave a value for 43, and was 0.13 eV off on average (7% of the gap). That missed our marks, but beat predicting no change between like cases. Against 24 measured levels of transition metals placed likewise, HSE06 was 0.18 eV off on average (13% of the gap). That passed our check. Against 9 measured levels in insulators, which are less surely assigned, HSE06 gave a value for 7, and was 0.54 eV off on average (8% of the insulator's calculated gap), mostly too low. That missed our marks, but beat predicting no change between like cases. Against 36 measured valence offsets at insulators, HSE06 was 0.73 eV off on average (36% of their size), mostly too low. That missed our marks, but beat predicting no change between like cases. HSE06's isotropic hyperfine couplings were a median of 22% from 9 measured ones. That missed our marks, but beat predicting no change between like cases. For Al₂O₃ on Si(001), the HSE06 barrier for holes from Si into amorphous Al₂O₃, as a mean over its interfaces, is 0.44 eV (14%) under the median of 4 laboratories' measurements, which span 0.8 eV. For Al₂O₃ on Si(001), the HSE06 barrier for electrons from the valence edge of Si into amorphous Al₂O₃, as a mean over its interfaces, is 0.74 eV (22%) under the median of 2 laboratories' measurements. On Al₂O₃ on Si(001): The disorder of so small a cell leaves a built-in field of about 0.7 V/nm in the film, in HSE06, which shifts its levels with depth."], "members": [{"member": "2 N in place of 2 O beside it", "note": "In HSE06 these two charges are never the lowest together. With the passivant: In HSE06's charge 0, −1 and −2 a neighbouring N has moved into the vacant site and left its own, which makes another defect. So a level between such a charge and another joins two different defects. With the passivant: In HSE06 these atoms have left their sites in the clean stack, by up to 2.3 Å: in charge 0, −1 and −2, N256, Al127 and Al199. The energies and levels of such a charge include that rearrangement. With the passivant: In HSE06's charge +2 and +1 the defect's rebonding has left Si93 short of a bond, about 4 Å away and 1.9 Å into the Si from interface 1, the upper (001) face of Si under Al₂O₃. In charge +1 an unpaired electron is centred there. A carrier on such an atom counts as staying at the defect, but the place given and the model of the images don't follow it there. "}, {"member": "Cl", "note": "In HSE06 these two charges are never the lowest together.", "HSE06": 1.29, "HISS": 1.66, "TASK": 1.17, "r²SCAN": 0.95}, {"member": "F", "note": "In HSE06 these two charges are never the lowest together.", "HSE06": 1.08, "HISS": 1.22, "TASK": 1.09, "r²SCAN": 0.8}, {"member": "H", "note": "In HSE06 these two charges are never the lowest together. In HSE06's charge +1 the passivant has left the vacancy's neighbours, and bonds only to O225. That charge's energies and levels are those of the open vacancy with the passivant beside it.", "HSE06": 1.85, "HISS": 2.04, "TASK": 1.32, "r²SCAN": 1.37}]}, {"quantity": "the level 0/−1 with the passivant, in eV over the valence edge of Si", "methods_and_checks": ["Plane-wave PAW DFT, with waves that fade out about a cutoff of 510 eV and end at 561, the one k-point (¼, ¼, ¼) and 0.01 eV of Gaussian smearing. The meta-GGA r²SCAN and the screened hybrid HSE06 each relaxed all the atoms, at a fixed lattice. The learned potential PET-MAD proposed the forms. Each defect is in its lowest held charge, and a group such as OH is whole unless a note says otherwise. A layer's band edges are calculated apart, in the same functional on a k-mesh, and lined up by the potential at its inner atoms. They are the bulk material's, and lack a thin layer's confinement, though a monolayer's are those of the lone sheet. A crystal's have r²SCAN's shift from spin–orbit coupling, which nothing else has, and a glass's lie in the tails of its bands. Against 10 measured activation energies of H₂'s reaction with dangling bonds and of the H's loss, with zero-point terms, HSE06 was 0.35 eV off on average (16% of their size). That missed our marks, but beat predicting no change between like cases. The others' mean misses were: HISS 0.36 eV (17%), r²SCAN 0.39 eV (18%). At the Si and Ge of a channel, its barriers counted from H₂ in the gas were on average 0.33 eV too low (21%), and its energies to free an H atom 0.48 eV too high (18%). Some of the measured barriers count from H₂ dissolved in the oxide, which could move that first error by 0.1 eV (6%) either way. Those are all in Si, SiGe, SiC or SiO₂, and no other material's, passivant's or step's energy was checked. r²SCAN's anharmonic X–H stretches were on average 2.6% from 12 measured ones, some of them on free surfaces. That failed our check, as it did no better between like cases than predicting no change. Against 10 measured levels of dangling bonds at Si and SiC under SiO₂, HSE06 was 0.58 eV off on average (28% of the gap). That failed our check, as it did no better between like cases than predicting no change. On Si its +1/0 levels were on average 0.31 eV too low (28%), and its 0/−1 levels 0.13 eV too high (12%). On SiC those of a C adatom over a second-layer C, which may not be the measured centre, were 2.01 eV too high (62%). Against 46 measured levels of main-group defects in bulk crystals, placed in the middle of such stacks' channels, HSE06 gave a value for 43, and was 0.13 eV off on average (7% of the gap). That missed our marks, but beat predicting no change between like cases. Against 24 measured levels of transition metals placed likewise, HSE06 was 0.18 eV off on average (13% of the gap). That passed our check. Against 9 measured levels in insulators, which are less surely assigned, HSE06 gave a value for 7, and was 0.54 eV off on average (8% of the insulator's calculated gap), mostly too low. That missed our marks, but beat predicting no change between like cases. Against 36 measured valence offsets at insulators, HSE06 was 0.73 eV off on average (36% of their size), mostly too low. That missed our marks, but beat predicting no change between like cases. HSE06's isotropic hyperfine couplings were a median of 22% from 9 measured ones. That missed our marks, but beat predicting no change between like cases. For Al₂O₃ on Si(001), the HSE06 barrier for holes from Si into amorphous Al₂O₃, as a mean over its interfaces, is 0.44 eV (14%) under the median of 4 laboratories' measurements, which span 0.8 eV. For Al₂O₃ on Si(001), the HSE06 barrier for electrons from the valence edge of Si into amorphous Al₂O₃, as a mean over its interfaces, is 0.74 eV (22%) under the median of 2 laboratories' measurements. On Al₂O₃ on Si(001): The disorder of so small a cell leaves a built-in field of about 0.7 V/nm in the film, in HSE06, which shifts its levels with depth."], "members": [{"member": "2 N in place of 2 O beside it", "note": "With the passivant: In HSE06's charge 0, −1 and −2 a neighbouring N has moved into the vacant site and left its own, which makes another defect. So a level between such a charge and another joins two different defects. With the passivant: In HSE06 these atoms have left their sites in the clean stack, by up to 2.3 Å: in charge 0, −1 and −2, N256, Al127 and Al199. The energies and levels of such a charge include that rearrangement. With the passivant: In HSE06's charge +2 and +1 the defect's rebonding has left Si93 short of a bond, about 4 Å away and 1.9 Å into the Si from interface 1, the upper (001) face of Si under Al₂O₃. In charge +1 an unpaired electron is centred there. A carrier on such an atom counts as staying at the defect, but the place given and the model of the images don't follow it there. ", "r²SCAN": 0.59}, {"member": "Cl", "note": "In HSE06 these two charges are never the lowest together.", "HSE06": 0.77, "HISS": 1.16, "TASK": 0.58, "r²SCAN": 0.57}, {"member": "F", "note": "In HSE06 these two charges are never the lowest together.", "HSE06": 0.39, "HISS": 0.72, "TASK": 0.12, "r²SCAN": 0.24}, {"member": "H", "note": "In HSE06 these two charges are never the lowest together. In HSE06's charge +1 the passivant has left the vacancy's neighbours, and bonds only to O225. That charge's energies and levels are those of the open vacancy with the passivant beside it.", "HSE06": 0.67, "HISS": 1.03, "TASK": 0.52, "r²SCAN": 0.47}, {"member": "N", "note": "With the passivant: In HSE06's charge 0 the unpaired carrier is diffuse, with 33% of its spin near the defect and at most 6% on any atom, and the level 0/−1 lies near or past a band edge. So that may be a shallow state which this small cell confines, and whose depth it can't give.", "HSE06": 0.16}, {"member": "NH", "note": "In HSE06 these two charges are never the lowest together. In HSE06's charge −1 the group has come apart, as H257 has left it. In HSE06's charge −2 the group has come apart, as H257 has left it. With the passivant: In HSE06's charge −1 and −2 the defect's rebonding has left Si98 short of a bond, about 4 Å away and 0.5 Å into the Si from interface 1, the upper (001) face of Si under Al₂O₃. In charge −1 an unpaired electron is centred there. A carrier on such an atom counts as staying at the defect, but the place given and the model of the images don't follow it there. ", "HSE06": 1.85, "HISS": 1.99, "TASK": 1.19, "r²SCAN": 1.3}]}, {"quantity": "the level −1/−2 with the passivant, in eV over the valence edge of Si", "methods_and_checks": ["Plane-wave PAW DFT, with waves that fade out about a cutoff of 510 eV and end at 561, the one k-point (¼, ¼, ¼) and 0.01 eV of Gaussian smearing. The meta-GGA r²SCAN and the screened hybrid HSE06 each relaxed all the atoms, at a fixed lattice. The learned potential PET-MAD proposed the forms. Each defect is in its lowest held charge, and a group such as OH is whole unless a note says otherwise. A layer's band edges are calculated apart, in the same functional on a k-mesh, and lined up by the potential at its inner atoms. They are the bulk material's, and lack a thin layer's confinement, though a monolayer's are those of the lone sheet. A crystal's have r²SCAN's shift from spin–orbit coupling, which nothing else has, and a glass's lie in the tails of its bands. Against 10 measured activation energies of H₂'s reaction with dangling bonds and of the H's loss, with zero-point terms, HSE06 was 0.35 eV off on average (16% of their size). That missed our marks, but beat predicting no change between like cases. The others' mean misses were: HISS 0.36 eV (17%), r²SCAN 0.39 eV (18%). At the Si and Ge of a channel, its barriers counted from H₂ in the gas were on average 0.33 eV too low (21%), and its energies to free an H atom 0.48 eV too high (18%). Some of the measured barriers count from H₂ dissolved in the oxide, which could move that first error by 0.1 eV (6%) either way. Those are all in Si, SiGe, SiC or SiO₂, and no other material's, passivant's or step's energy was checked. r²SCAN's anharmonic X–H stretches were on average 2.6% from 12 measured ones, some of them on free surfaces. That failed our check, as it did no better between like cases than predicting no change. Against 10 measured levels of dangling bonds at Si and SiC under SiO₂, HSE06 was 0.58 eV off on average (28% of the gap). That failed our check, as it did no better between like cases than predicting no change. On Si its +1/0 levels were on average 0.31 eV too low (28%), and its 0/−1 levels 0.13 eV too high (12%). On SiC those of a C adatom over a second-layer C, which may not be the measured centre, were 2.01 eV too high (62%). Against 46 measured levels of main-group defects in bulk crystals, placed in the middle of such stacks' channels, HSE06 gave a value for 43, and was 0.13 eV off on average (7% of the gap). That missed our marks, but beat predicting no change between like cases. Against 24 measured levels of transition metals placed likewise, HSE06 was 0.18 eV off on average (13% of the gap). That passed our check. Against 9 measured levels in insulators, which are less surely assigned, HSE06 gave a value for 7, and was 0.54 eV off on average (8% of the insulator's calculated gap), mostly too low. That missed our marks, but beat predicting no change between like cases. Against 36 measured valence offsets at insulators, HSE06 was 0.73 eV off on average (36% of their size), mostly too low. That missed our marks, but beat predicting no change between like cases. HSE06's isotropic hyperfine couplings were a median of 22% from 9 measured ones. That missed our marks, but beat predicting no change between like cases. For Al₂O₃ on Si(001), the HSE06 barrier for holes from Si into amorphous Al₂O₃, as a mean over its interfaces, is 0.44 eV (14%) under the median of 4 laboratories' measurements, which span 0.8 eV. For Al₂O₃ on Si(001), the HSE06 barrier for electrons from the valence edge of Si into amorphous Al₂O₃, as a mean over its interfaces, is 0.74 eV (22%) under the median of 2 laboratories' measurements. On Al₂O₃ on Si(001): The disorder of so small a cell leaves a built-in field of about 0.7 V/nm in the film, in HSE06, which shifts its levels with depth."], "members": [{"member": "2 N in place of 2 O beside it", "note": "With the passivant: In HSE06's charge 0, −1 and −2 a neighbouring N has moved into the vacant site and left its own, which makes another defect. So a level between such a charge and another joins two different defects. With the passivant: In HSE06 these atoms have left their sites in the clean stack, by up to 2.3 Å: in charge 0, −1 and −2, N256, Al127 and Al199. The energies and levels of such a charge include that rearrangement. With the passivant: In HSE06's charge +2 and +1 the defect's rebonding has left Si93 short of a bond, about 4 Å away and 1.9 Å into the Si from interface 1, the upper (001) face of Si under Al₂O₃. In charge +1 an unpaired electron is centred there. A carrier on such an atom counts as staying at the defect, but the place given and the model of the images don't follow it there. ", "r²SCAN": 1.3}, {"member": "NH", "note": "In HSE06 these two charges are never the lowest together. In HSE06's charge −1 the group has come apart, as H257 has left it. In HSE06's charge −2 the group has come apart, as H257 has left it. With the passivant: In HSE06's charge −1 and −2 the defect's rebonding has left Si98 short of a bond, about 4 Å away and 0.5 Å into the Si from interface 1, the upper (001) face of Si under Al₂O₃. In charge −1 an unpaired electron is centred there. A carrier on such an atom counts as staying at the defect, but the place given and the model of the images don't follow it there. ", "HSE06": 1.37, "HISS": 1.75, "TASK": 1.31, "r²SCAN": 1.07}]}, {"quantity": "the level +1/−1 with the passivant, in eV over the valence edge of Si", "methods_and_checks": ["Plane-wave PAW DFT, with waves that fade out about a cutoff of 510 eV and end at 561, the one k-point (¼, ¼, ¼) and 0.01 eV of Gaussian smearing. The meta-GGA r²SCAN and the screened hybrid HSE06 each relaxed all the atoms, at a fixed lattice. The learned potential PET-MAD proposed the forms. Each defect is in its lowest held charge, and a group such as OH is whole unless a note says otherwise. A layer's band edges are calculated apart, in the same functional on a k-mesh, and lined up by the potential at its inner atoms. They are the bulk material's, and lack a thin layer's confinement, though a monolayer's are those of the lone sheet. A crystal's have r²SCAN's shift from spin–orbit coupling, which nothing else has, and a glass's lie in the tails of its bands. Against 10 measured activation energies of H₂'s reaction with dangling bonds and of the H's loss, with zero-point terms, HSE06 was 0.35 eV off on average (16% of their size). That missed our marks, but beat predicting no change between like cases. The others' mean misses were: HISS 0.36 eV (17%), r²SCAN 0.39 eV (18%). At the Si and Ge of a channel, its barriers counted from H₂ in the gas were on average 0.33 eV too low (21%), and its energies to free an H atom 0.48 eV too high (18%). Some of the measured barriers count from H₂ dissolved in the oxide, which could move that first error by 0.1 eV (6%) either way. Those are all in Si, SiGe, SiC or SiO₂, and no other material's, passivant's or step's energy was checked. r²SCAN's anharmonic X–H stretches were on average 2.6% from 12 measured ones, some of them on free surfaces. That failed our check, as it did no better between like cases than predicting no change. Against 10 measured levels of dangling bonds at Si and SiC under SiO₂, HSE06 was 0.58 eV off on average (28% of the gap). That failed our check, as it did no better between like cases than predicting no change. On Si its +1/0 levels were on average 0.31 eV too low (28%), and its 0/−1 levels 0.13 eV too high (12%). On SiC those of a C adatom over a second-layer C, which may not be the measured centre, were 2.01 eV too high (62%). Against 46 measured levels of main-group defects in bulk crystals, placed in the middle of such stacks' channels, HSE06 gave a value for 43, and was 0.13 eV off on average (7% of the gap). That missed our marks, but beat predicting no change between like cases. Against 24 measured levels of transition metals placed likewise, HSE06 was 0.18 eV off on average (13% of the gap). That passed our check. Against 9 measured levels in insulators, which are less surely assigned, HSE06 gave a value for 7, and was 0.54 eV off on average (8% of the insulator's calculated gap), mostly too low. That missed our marks, but beat predicting no change between like cases. Against 36 measured valence offsets at insulators, HSE06 was 0.73 eV off on average (36% of their size), mostly too low. That missed our marks, but beat predicting no change between like cases. HSE06's isotropic hyperfine couplings were a median of 22% from 9 measured ones. That missed our marks, but beat predicting no change between like cases. For Al₂O₃ on Si(001), the HSE06 barrier for holes from Si into amorphous Al₂O₃, as a mean over its interfaces, is 0.44 eV (14%) under the median of 4 laboratories' measurements, which span 0.8 eV. For Al₂O₃ on Si(001), the HSE06 barrier for electrons from the valence edge of Si into amorphous Al₂O₃, as a mean over its interfaces, is 0.74 eV (22%) under the median of 2 laboratories' measurements. On Al₂O₃ on Si(001): The disorder of so small a cell leaves a built-in field of about 0.7 V/nm in the film, in HSE06, which shifts its levels with depth."], "members": [{"member": "Cl", "HSE06": 1.03, "HISS": 1.41, "TASK": 0.87, "r²SCAN": 0.76}, {"member": "F", "HSE06": 0.73, "HISS": 0.97, "TASK": 0.6, "r²SCAN": 0.52}, {"member": "H", "note": "In HSE06's charge +1 the passivant has left the vacancy's neighbours, and bonds only to O225. That charge's energies and levels are those of the open vacancy with the passivant beside it.", "HSE06": 1.26, "HISS": 1.54}]}]}